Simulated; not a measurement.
{"formula": "RbNaAt2", "space_group": "R-3m", "property": "band gap", "method": {"name": "HSE06, without phonons or spin–orbit coupling, but for the values that name the coupling", "program": "dft", "known_error": "We have no test against measurement on compounds of At, and in our tests on ten ionic halides to which it gave 4 to 6 eV, HSE06 was 1.1 to 2.6 eV narrower than the measured band gap."}, "notes": ["The change that spin–orbit coupling makes to the gap is from HSE06 made self-consistent with it.", "The remaining notes are on the crystal's structure and ground state.", "Nearly all the compounds of At from which the hull is built are copies of like elements' compounds, so a missing competing phase is likelier than usual.", "Spin–orbit coupling, left out unless a result names it, is strong in At. In our r²SCAN tests it raised four astatides' formation energies by 0.2 eV per At atom, lowered KAtF₄'s by as much, and narrowed the astatides' gaps by up to 0.9 eV."], "structure": {"cell": {"a": 4.915, "c": 24.844}, "sites": [["Rb", "3a", 0, 0, 0], ["Na", "3b", 0, 0, 0.5], ["At", "6c", 0, 0, 0.2384]], "relaxed_in": "r²SCAN+rVV10", "starting_structure": "a guess, made by putting other elements into another crystal's structure, with its cell estimated from like compounds, by learned potentials and a fit to DFT's volumes"}, "values": {"band_gap_eV": 3.62, "gap_type": "direct", "valence_top_at": "Γ", "conduction_bottom_at": "Γ", "least_direct_gap_eV": 3.62, "band_gap_with_spin_orbit_eV": 2.66, "least_direct_gap_with_spin_orbit_eV": 2.66}, "ground_state": {"method": "r²SCAN+rVV10", "program": "dft", "energy_above_hull_meV_per_atom": 15, "band_gap_eV": 3.28, "band_gap_with_spin_orbit_eV": 2.42, "magnetic_order": "none"}, "run_times": {"this_property": ["HSE06 single point, 2 runs (4 atoms): 4 s (32 k-points) and 11 s (25 k-points) on 16 vCPUs.", "HSE06+SOC single point (4 atoms, 25 k-points): 20 s on 16 vCPUs (AMD EPYC).", "Together these used 9.3 vCPU-minutes."]}}